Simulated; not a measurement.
{"formula": "Cu3Sn", "space_group": "P6_3/mmc", "property": "optical response and colour of a metal", "method": {"name": "r²SCAN", "program": "dft", "known_error": "In our tests on 21 metals, its reflectance near 633 nm missed the measured one by 4 percentage points in the median, but by 19 to 28 in copper, TiN and AuAl₂, and in an earlier test by 38 in VN."}, "notes": ["The spectrum is that of independent particles, without local fields or spin–orbit coupling. The free electrons' damping isn't calculated, but taken as 0.1 eV. The transitions between bands are smeared by 0.1 eV, and their lifetimes, which would smooth peaks and dips, are left out.", "A reflectance is a flat surface's at normal incidence, and the colour is that of its mirror reflection in daylight. They and ε are means over polarisations. The film is free-standing and has that mean ε, and the sunlight is AM1.5G. The sphere is far smaller than the wavelength, and a value for a range is a mean over photon energy.", "r²SCAN puts the filled d bands of Cu too high, so any transitions from them begin too low, in a true metal by some tenths of an eV.", "The lowest plasmon is taken as the first energy at which ε₁ rises through zero with an ε₂ under 2, or under 5 if that zero is sharp. The strongest peak of energy loss can lie far higher. Over 8 eV ε₁ often grazes zero, so the plasmon can be many eV wide, and another zero could have counted. Its energy hasn't been tested against measurement.", "The remaining notes are on the crystal's structure and ground state.", "r²SCAN puts grey tin, the reference for Sn, about 0.1 eV per atom too far below white tin, the metal (against the real difference in Mehl et al., arXiv:2010.07168). So a metal's formation energy can be about 0.1 eV too high for each Sn atom, as our fit to measured intermetallics also finds, with a wide scatter. That changes its energy above the hull only where elemental Sn is a competing phase."], "values": {"unscreened_plasma_energy_of_free_electrons_eV": 7.35, "polarisation_of_plasmon_and_onset": "none, as they are those of the mean ε", "lowest_plasmon_eV": 14.66, "interband_onset_eV": null, "reflectance_percent": {"450 nm": 63, "550 nm": 64, "633 nm": 60, "650 nm": 58}, "permittivity_at_633_nm": {"ε1": -2.3, "ε2": 26}, "interband_ε2": {"0.5 eV": 75, "0.75 eV": 26, "1 eV": 11, "1.25 eV": 5.5, "1.5 eV": 6.9, "2 eV": 26, "3 eV": 11, "5 eV": 7.0}, "plasmonic_quality_−ε1/ε2_at_633_nm": 0.09, "colour_CIELAB": {"L*": 84, "a*": -2, "b*": 1, "C*": 3}, "sunlight_absorbed_by_an_opaque_piece_percent": 30, "daylight_through_a_10_nm_film_percent": 19, "width_of_hyperbolic_range_eV": 0.0, "absorption_of_a_small_sphere_in_water_um2_per_um3": {"400 to 700 nm": 15, "700 to 1350 nm": 6.1}, "mean_interband_ε2_from_800_to_2500_nm": 20}, "structure": {"cell": {"a": 5.518, "c": 4.264}, "sites": [["Cu", "6h", 0.8449, 0.6898, 0.25], ["Sn", "2c", "1/3", "2/3", 0.25]], "relaxed_in": "r²SCAN", "starting_structure": "a calculated one from the Materials Project"}, "ground_state": {"method": "r²SCAN", "program": "dft", "energy_above_hull_meV_per_atom": 26, "magnetic_order": "none"}, "notes_on_the_results": {"notes": ["The mean ε₁ first rises through zero at 1.64 eV, but with an ε₂ of 14 that is too damped to count as a plasmon. The lowest zero that is sharp, or has little loss, is the plasmon at 14.66 eV.", "Up to 8 eV, the mean ε₂ of the transitions between bands has a local peak of 26 at 2.0 eV. It is already over 1 at 0.3 eV, the lowest energy that is looked at, so no onset is given. A clear window, in which it stays under 1 just above the plasmon, is looked for only where the plasmon lies under 5 eV.", "At 633 nm, depending on the polarisation, it reflects 59% across c and 61% along c, a contrast of 2 points.", "Between 0.5 and 5 eV, a small sphere of it in water absorbs with its most prominent peak at 1.54 eV, where its cross-section for each volume is 17 μm² per μm³ and ε is −4.6 + 9.2i for the polarisation that absorbs most. By 5 eV that cross-section has risen further, to 74. The sphere's plasmon needs ε₁ near −3.5 and a small ε₂.", "From 1.63 eV to 1.94 eV, ε₁ is negative for one polarisation and positive for another. But to count as hyperbolic it has to be larger in size than ε₂ in both, and no such range is 0.05 eV wide. Within that stretch it comes nearest at 1.85 eV, where ε is 2.6 + 24i across c and −2.6 + 23i along c."]}, "run_times": {"this_property": ["r²SCAN single point with independent-particle optics (8 atoms, 640 k-points, 36 empty bands): 24 min on 4 vCPUs (Intel Xeon)."]}}